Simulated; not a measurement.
{"formula": "CaMoO4", "space_group": "I4_1/a", "property": "the electronic and static permittivities, Born charges and optical vibrations at Γ", "method": {"name": "the dielectric response, starting from the crystal as relaxed in HSE06", "program": "our DFT code", "run_in": "HSE06", "as_run": ["Our DFT code calculated the response to a field and the vibrations at Γ by perturbation theory in HSE06, for the relaxed crystal. The force constants come from a coarser k-mesh than usual, and are corrected by the change that r²SCAN shows between the two."], "by_quantity": ["birefringence: HSE06, of the electrons alone, at long wavelengths; in size", "refractive index: HSE06, of the electrons alone, at long wavelengths"], "in_general": "Perturbation theory gives the electronic permittivity and, except in most magnets, the Born charges. Where it can't take the ground state's functional, another stands in. Harmonic vibrations give the ions' part. Against measurements, r²SCAN's electronic permittivity was typically 5% off (HSE06's 2%), at worst 31% high or 66% low, and the top frequency 3%. Across 120 crystals, r²SCAN's static permittivity was typically 4% off below 20, and 21% above. Our DFT code gives the electrons' response and force constants. A repeat uses VASP. Our own scripts take slopes where runs give only forces or Berry phases, impose symmetry and sum rules, find the modes, and apply Gonze and Lee's formulas."}, "notes": ["Our DFT code calculated the response to a field and the vibrations at Γ by perturbation theory in HSE06, for the relaxed crystal. The force constants come from a coarser k-mesh than usual, and are corrected by the change that r²SCAN shows between the two."], "values": {"electronic_permittivity": 3.49, "static_permittivity": 11.1, "refractive_index": 1.867, "birefringence": 0.0, "lowest_optical_vibration_at_Γ_in_cm⁻¹": 114, "highest_vibration_at_Γ_without_the_longitudinal_shift_in_cm⁻¹": 927, "highest_vibration_at_Γ_with_the_longitudinal_shift_in_cm⁻¹": 943}, "structure": {"origin_choice": 2, "cell": {"a": 5.24, "c": 11.464}, "sites": [["Ca", "4a", 0, 0.25, 0.125], ["Mo", "4b", 0, 0.25, 0.625], ["O", "16f", 0.1461, 0.0083, 0.7085]], "relaxed_in": "HSE06", "starting_structure": "a measured one from the Crystallography Open Database"}, "notes_on_the_results": {"notes": ["Electronic permittivity ε∞, with the ions held: 3.49 in the plane of a and b and 3.49 along c, with a mean of 3.49. Well below the gap and above the vibrations, the mean gives a refractive index of 1.867, and the birefringence is 0.000.", "Born charges in e, as means over directions: Ca +2.85, Mo +4.62, O −1.87 (principal values −3.38, −1.19 and −1.04).", "Static permittivity, with the ions free and the cell held: 11.8 in the plane of a and b and 9.74 along c, with a mean of 11.1. Of the 7.64 that the ions add to the mean, 3.87 comes from the vibration at 188 cm⁻¹ (kinetic energy 78% Ca and 12% Mo), 0.83 from that at 179 cm⁻¹ (74% Ca and 21% Mo) and 0.82 from that at 256 cm⁻¹ (84% O and 11% Mo). The lowest vibration that adds 0.1 or more is at 153 cm⁻¹ (97% O), and adds 0.51. The polar vibrations' mean frequency, weighted by what each adds and taken over inverse squares, is 208 cm⁻¹.", "Optical vibrations at Γ, without the longitudinal shift, run from 114 to 927 cm⁻¹, and number 33. The lowest one's kinetic energy is 73% Mo and 25% O, and the highest one's 100% O. With the field that a long polar wave brings, the highest frequency in any direction is 943 cm⁻¹, and that vibration's kinetic energy is 78% O and 21% Mo."]}, "run_times": {"this_calculation": ["Our DFT code, HSE06 DFPT Γ-point phonons with their ground state (12 atoms, 32 k-points): 4.2 min on 16 vCPUs (Intel Xeon).", "Our DFT code, r²SCAN DFPT Γ-point phonons with their ground state, 2 runs (12 atoms): 77 s (32 k-points) and 2.5 min (75 k-points) on 16 vCPUs (Intel Xeon).", "Our DFT code, HSE06 single point (12 atoms, 16 k-points): 11 s on 16 vCPUs (Intel Xeon).", "Our DFT code, HSE06 DFPT permittivity and Born charges with their ground state (12 atoms, 16 k-points): 2.7 min on 16 vCPUs (Intel Xeon).", "Together these used 2.9 vCPU-hours."]}}